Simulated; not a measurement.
{"formula": "Sr3Pt8Sn", "space_group": "R3m", "property": "electric field gradients and quadrupole couplings", "method": {"name": "r²SCAN", "program": "dft", "known_error": "These runs use's own PAW data, which differ from the ground state's."}, "notes": ["The gradients are for atoms at rest. Vzz is the tensor's principal value of largest size. A coupling is the size of eQVzz/h, for the isotope's tabulated quadrupole moment Q (Stone, IAEA, INDC(NDS)-0833, 2021). A site's number counts its element's sites in the structure's order.", "Spin–orbit coupling is left out, which can move the gradients at and beside Pt and Sn. In our tests it moved some heavy elements' by next to nothing, and Bi's in Bi₂Se₃ by over half."], "caution": "Some of these results are doubtful; see the notes after them.", "values": {"sites": {"Sr1": {"Vzz_1e21_V_per_m2": 1.73, "asymmetry": 0.0, "isotope": "87Sr", "quadrupole_coupling_size_MHz": 12.8, "highest_NQR_line_MHz": 2.13}, "Sr2": {"Vzz_1e21_V_per_m2": -0.49, "asymmetry": 0.0, "isotope": "87Sr", "quadrupole_coupling_size_MHz": 3.59, "highest_NQR_line_MHz": 0.598}, "Sr3": {"Vzz_1e21_V_per_m2": 0.47, "asymmetry": 0.0, "isotope": "87Sr", "quadrupole_coupling_size_MHz": 3.49, "highest_NQR_line_MHz": 0.582}, "Pt1": {"Vzz_1e21_V_per_m2": -22.7, "asymmetry": 0.0, "Vzz_axis": "along c"}, "Pt2": {"Vzz_1e21_V_per_m2": -28.9, "asymmetry": 0.0, "Vzz_axis": "along c"}, "Pt3": {"Vzz_1e21_V_per_m2": -27.1, "asymmetry": 0.06, "Vzz_axis": "at 34° to its shortest bond (to Pt)"}, "Pt4": {"Vzz_1e21_V_per_m2": -26.7, "asymmetry": 0.19, "Vzz_axis": "at 35° to its shortest bond (to Pt)"}, "Sn": {"Vzz_1e21_V_per_m2": -6.35, "asymmetry": 0.0}}}, "structure": {"cell": {"a": 5.516, "c": 26.704}, "sites": [["Sr", "3a", 0, 0, 0], ["Sr", "3a", 0, 0, 0.1276], ["Sr", "3a", 0, 0, 0.5088], ["Pt", "3a", 0, 0, 0.3134], ["Pt", "3a", 0, 0, 0.8144], ["Pt", "9b", 0.1661, 0.8339, 0.8986], ["Pt", "9b", 0.1669, 0.8331, 0.3968], ["Sn", "3a", 0, 0, 0.6386]], "relaxed_in": "r²SCAN", "starting_structure": "a calculated one from the Alexandria database"}, "ground_state": {"method": "r²SCAN", "program": "dft", "energy_above_hull_meV_per_atom": 55, "magnetic_order": "none"}, "notes_on_the_results": {"notes": ["By Löwdin's projections in the DFT code, Pt2's d orbitals hold 9.02 electrons, and dxy + dx²−y² − (dxz + dyz)/2 − dz² is +0.16, with z along the axis of Vzz; Pt3's d orbitals hold 9.02 electrons, and dxy + dx²−y² − (dxz + dyz)/2 − dz² is +0.17, with z along the axis of Vzz; Pt4's d orbitals hold 9.02 electrons, and dxy + dx²−y² − (dxz + dyz)/2 − dz² is +0.14, with z along the axis of Vzz. These counts move charge from anions to cations, so they compare only between sites with like neighbours, and to about 0.03 electron. A positive imbalance makes Vzz more positive, but uneven p orbitals, which aren't counted, often outweigh it.", "The gradient at Pt1, Pt2, Pt3 and Pt4 is what is left of large parts that cancel.", "At Sr1, Sr2, Sr3 and Sn, a coarser mesh of k-points may change the gradient by up to a quarter, or by 0.04 × 10²¹ V/m² where it is small.", "We haven't compared a gradient at Pt1, Pt2, Pt3 and Pt4 with measurement, so the known error doesn't cover it."]}, "run_times": {"this_property": ["r²SCAN single point with electric field gradients (12 atoms, 864 k-points): 2.2 min on 4 vCPUs (Intel Xeon).", "r²SCAN single point with electric field gradients on a coarser k-mesh as a check (12 atoms, 392 k-points): 92 s on 4 vCPUs (Intel Xeon).", "r²SCAN single point (12 atoms, 392 k-points): 50 s on 4 vCPUs (AMD EPYC).", "Together these used 18 vCPU-minutes."]}}